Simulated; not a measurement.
{"formula": "Fr2LiLuCl6", "space_group": "Fm-3m", "property": "electric field gradients and quadrupole couplings", "method": {"name": "r²SCAN+rVV10", "program": "dft", "known_error": "In our tests on 74 crystals, 83 quadrupole couplings of various elements lay typically 10% from the measured ones, and within 25% four times in five, though small ones can be far off."}, "notes": ["The gradients are for atoms at rest. Vzz is the tensor's principal value of largest size. A coupling is the size of eQVzz/h, for the isotope's tabulated quadrupole moment Q (Stone, IAEA, INDC(NDS)-0833, 2021).", "Spin–orbit coupling is left out, which can move the gradients at and beside Lu. In our tests it moved some heavy elements' by next to nothing, and Bi's in Bi₂Se₃ by over half.", "The remaining notes are on the crystal's structure and ground state.", "Nearly all the compounds of Fr from which the hull is built are copies of like elements' compounds, so a missing competing phase is likelier than usual.", "The gap of a halide in r²SCAN+rVV10 is typically 25 to 35% too narrow, by our tests.", "With spin–orbit coupling a gap in r²SCAN+rVV10 is usually too narrow, so it needn't be nearer the real one than the gap without."], "values": {"sites": {"Fr": {"Vzz_1e21_V_per_m2": 0.0}, "Li": {"Vzz_1e21_V_per_m2": 0.0}, "Lu": {"Vzz_1e21_V_per_m2": 0.0}, "Cl": {"Vzz_1e21_V_per_m2": 5.5, "asymmetry": 0.0, "Vzz_axis": "along ⟨100⟩ (along its bonds to Li and Lu)", "isotope": "35Cl", "quadrupole_coupling_size_MHz": 10.9, "highest_NQR_line_MHz": 5.43}}}, "structure": {"cell": {"a": 10.394}, "sites": [["Fr", "8c", 0.25, 0.25, 0.25], ["Li", "4a", 0, 0, 0], ["Lu", "4b", 0.5, 0.5, 0.5], ["Cl", "24e", 0.2515, 0, 0]], "relaxed_in": "r²SCAN+rVV10", "starting_structure": "a guess, made by putting other elements into another crystal's structure, with its cell estimated from like compounds, by learned potentials and a fit to DFT's volumes"}, "ground_state": {"method": "r²SCAN+rVV10", "program": "dft", "energy_above_hull_meV_per_atom": 0, "magnetic_order": "none"}, "notes_on_the_results": {"notes": ["Among the atoms of Cl, Vzz lies along 3 different directions.", "By Löwdin's projections, Cl's p orbital along the axis of Vzz holds 1.81 electrons, and the two across it 1.90 each on average. These counts move charge from anions to cations, so they compare only between sites with like neighbours, and to about 0.03 electron. In our tests an imbalance of under 0.2 electron followed the gradient poorly."]}, "run_times": {"this_property": ["r²SCAN+rVV10 single point with electric field gradients (10 atoms, 5×5×5 k-mesh): 26 s on 4 vCPUs (Intel Xeon).", "r²SCAN+rVV10 single point (10 atoms, 5×5×5 k-mesh): 33 s on 4 vCPUs (Intel Xeon).", "Together these used 3.9 vCPU-minutes."]}}